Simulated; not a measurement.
{"subject": "A step of wet etching: the Ge–Si bond of GeH(SiH₃)(OH)–SiH₃, attacked in water by OH⁻ with N(CH₃)₄⁺, with 3 further water molecules", "context": "The cluster is a free molecule that stands for one site of SiGe, with no lattice to hold it. The etchant is met in concentrated TMAH. Clusters and etchants are crossed systematically, so this needn't be a workable etch, and one step's rate isn't a film's etch rate.", "cluster_smiles": "[OH][GeH:1]([SiH3])[SiH3:2]", "etchant_smiles": "[OH-:3].C[N+](C)(C)C", "numbered_atoms": "1 is the centre, 2 leaves it, and 3 or an atom like it attacks. Protons on N, O, S and halogens are free to move, so the names are of the starting forms.", "total_charge": 0, "method": {"search": "A learned potential (OrbMol-v2), with a correction for the solvent that we fitted to DFT, searched at random for the complexes, intermediates and saddles, with protons passing directly or by way of the other molecules. It kept only paths on which the named etchant breaks the named bond, though a water may bind the centre too, and which leave the cluster's other bonds whole. So an attack by another of the molecules, on another bond or on a capping group may be faster. Most of that search ran on a quicker network that we taught to copy the potential, which then refined the lowest. All structures are closed shells, so no path by way of radicals, or of the solid's own electrons and holes, was searched.", "structures_and_vibrations": "B3LYP-D4 in PySCF, in a C-PCM continuum of water with SMD's radii (but at least 2 Å for metals), then converged the lowest candidates, followed each saddle downhill to both its ends by relaxations in short steps, and gave the vibrations, by differences of its forces. Its basis is def2-SVP on H to F, and def2-TZVP on heavier atoms without the main groups' f functions, with diffuse functions on N, chalcogens and halogens. Every structure, vibration and energy here is from DFT or beyond. ", "energies": "Final energies are single points by PySCF, in the def2-TZVPD basis with density fitting, in SMD's continuum of water at 25 °C, with SMD18's radii for Br and I and at least 2 Å for each metal. Elements past Kr have def2's scalar-relativistic core potentials, and there is no other relativity, no spin–orbit coupling and no counterpoise correction. The second continuum is C-PCM, with 1.2 times the van der Waals radii (1.32 Å for H, and at least 2.4 Å for metals) and no surface tensions. The values in a vacuum are on the same structures. There most ions with two or more negative charges don't bind their last electrons, which only the basis holds in. CCSD(T) is a composite estimate of its basis limit in a vacuum, with ωB97M-V's solvation energy added: Hartree–Fock in quadruple zeta, MP2's correlation extrapolated from triple and quadruple zeta (both by PySCF), and Psi4's DLPNO-CCSD(T) less its local MP2 in triple zeta, with its normal cut-offs, but for a tight one on pairs and looser ones on triples. The bases are jun-cc-pV(n+d)Z for H, B to F and Al to Cl, cc-pwCVnZ for the d block, and aug-cc-pwCVnZ less its highest diffuse shell for the heavier p block, with core potentials from Cu on. The d block's outer cores and the heavier p block's d shells are correlated, and other cores are frozen. On 14 small reactions of ours, the local approximation was 0.014 eV (0.6% of their mean size) from canonical CCSD(T) on average, and at most 0.04 eV (3%), and bound every complex a little too weakly.", "charges_and_bond_orders": "Charges, Wiberg's bond orders (both in intrinsic atomic orbitals) and frontier levels are ωB97M-V's in SMD. Atoms are numbered by their lines in that point's own structure, and angles are in degrees.", "free_energies": "A free energy adds to each method's energy the zero-point and thermal terms of a rigid rotor and harmonic oscillator, with Grimme's free-rotor entropy for soft modes, at 1 mol/L. Each state is the lowest arrangement that was found for it, with no symmetry number or entropy of conformers, so values are for one bond. Changes of conformer and of hydrogen bonds, the moves of protons away from an intermediate's centre or within the reactants' and products' complexes, and a metal's uptake of water are all taken to be fast.", "barriers_and_rates": "The barrier is the largest rise in free energy along the path, from the separate reactants, their complex, or any intermediate that is reached before that rise's top. B3LYP-D4, with estimated thermal terms, judges which minima off the path are so reached. But where such a minimum seemed deep enough to raise the barrier, and its way in lay within about 30 kJ/mol of that top, ωB97M-V at 25 °C settles it for all methods. Every method's barrier is along the path that is lowest by ωB97M-V, which needn't be its own lowest. Rates are Eyring's, with no tunnelling or recrossing. The continuum is that of pure water at 25 °C at every temperature, which is a rough stand-in for a hot or concentrated bath, and its own entropy is counted in the energy. Bringing molecules together costs a gas's entropy here, so a barrier from the separate reactants probably grows too fast with temperature, by roughly 15 kJ/mol in 100 K, and these rates give no reliable activation energy."}, "known_errors": "These calculations missed their check against measurements, in every method. On 31 measured rates of molecules in water, ωB97M-V's barriers are 13 kJ/mol (17%) off on average, which is over a hundredfold in rate. It orders 49 of 53 clearly different pairs of molecules' rates rightly, but its differences are about as far off as the measured ones are large. Against 19 etch rates of Si, Ge and their compounds, each taken as one site's barrier, it's 27 kJ/mol (30%) off, and orders only 16 of 21 clear pairs rightly, so it doesn't predict selectivities. Its 22 activation energies are 30 kJ/mol (51%) too low on average. No molecule tested an oxidation, fluoride's attack on Si, or any bond of Si or Ge but Si–O, and nothing tested HfO₂, ZrO₂, a low-k film or any III–V compound but AlN. For bonds of Ge, ωB97M-V rightly makes SiGe slower than Si in TMAH, but with a barrier 40 kJ/mol (46%) too high. That of Ge in H₂O₂ is 57 (83%) too high, which wrongly makes it slower than Si there, though it really etches far faster. Water's own path also runs in such a bath, so a barrier above water's doesn't mean that this etchant slows the step. In our own tests, three new searches in place of the one, with an earlier and less thorough way of following them up, moved 102 barriers by 4 kJ/mol (6%) on average, 13 of them by over 10, and by at most 26. Converging and vibrating the structures again in a triple-zeta basis on every atom moved 21 smaller cases' barriers by 1.2 kJ/mol (1.4%) on average, and by at most 4. The forces leave out the grid's response. Adding it, on a finer grid, moved 34 structures' free energies by 0.3 kJ/mol on average (0.4% of a typical barrier), and by at most 3.", "separate_reactants": {"about": "The zero of every level is the cluster alone at 1 mol/L, and the etchant together with its waters at 1 mol/L, each in the continuum. That leaves out the coming together of C₄H₁₂N⁺ and OH⁻ from a dilute bath, whose free energy is +6 kJ/mol by ωB97M-V at 1 mol/L, from three waters round each.", "cluster": {"centre": "Ge2", "centre's_charge": 0.5, "centre's_neighbours": [{"atoms": "Ge2–Si4", "group": "SiH₃, which leaves", "length_ang": 2.402, "bond_order": 0.96, "charge": 0.42}, {"atoms": "Ge2–O1", "group": "OH", "length_ang": 1.845, "bond_order": 0.73, "charge": -0.89, "hydrogen_bonds_accepted": 0, "angle_from_the_leaving_atom": 108}, {"atoms": "Ge2–Si3", "group": "SiH₃", "length_ang": 2.402, "bond_order": 0.96, "charge": 0.42, "angle_from_the_leaving_atom": 115}, {"atoms": "Ge2–H6", "group": "H", "length_ang": 1.542, "bond_order": 0.95, "charge": -0.08, "angle_from_the_leaving_atom": 112}], "highest_filled_eV": -9.269, "lowest_empty_eV": 0.856}, "etchant_with_its_waters": {"molecules": "C₄H₁₂N⁺ + OH⁻ + 3 H₂O", "highest_filled_eV": -9.823}}, "mechanism": "direct: no adduct of the new group was found to lie on the path", "lowest_path_found": [{"point": "the reactants' complex", "molecules": "C₄H₁₂N⁺ + GeSi₂H₇O⁻ + 4 H₂O", "free_energy_at_25_C_kJ_per_mol": {"ωB97M-V": 4.8, "PBE0-D3(BJ)": 0.2, "r²SCAN-D4": -1.2, "LC-ωPBE-D3(BJ)": 5.0, "ωB97M-V in C-PCM": -1.2}, "energy_without_thermal_terms_by_ωB97M-V_kJ_per_mol": -55.5, "centre": "Ge2", "centre's_charge": 0.49, "centre's_neighbours": [{"atoms": "Ge2–Si4", "group": "SiH₃, which leaves", "length_ang": 2.407, "bond_order": 0.95, "charge": 0.38}, {"atoms": "Ge2–O1", "group": "O", "length_ang": 1.782, "bond_order": 0.87, "charge": -0.95, "hydrogen_bonds_accepted": 3, "angle_from_the_leaving_atom": 111}, {"atoms": "Ge2–Si3", "group": "SiH₃", "length_ang": 2.406, "bond_order": 0.96, "charge": 0.38, "angle_from_the_leaving_atom": 113}, {"atoms": "Ge2–H15", "group": "H", "length_ang": 1.56, "bond_order": 0.91, "charge": -0.12, "angle_from_the_leaving_atom": 107}]}, {"point": "saddle 1", "what": "Between the two ends of its descents, Ge2–O5 forms and Ge2–Si4 breaks.", "unstable_mode_per_cm": "44i", "that_mode_mostly_changes": ["Ge2–Si4"], "free_energy_at_25_C_kJ_per_mol": {"ωB97M-V": 79.6, "PBE0-D3(BJ)": 86.5, "r²SCAN-D4": 89.3, "LC-ωPBE-D3(BJ)": 95.7, "ωB97M-V in C-PCM": 73.4}, "energy_without_thermal_terms_by_ωB97M-V_kJ_per_mol": 18.1, "centre": "Ge2", "centre's_charge": 0.98, "centre's_neighbours": [{"atoms": "Ge2–Si4", "group": "SiH₃, which leaves", "length_ang": 3.615, "bond_order": 0.1, "charge": -0.29}, {"atoms": "Ge2–O1", "group": "OH", "length_ang": 1.822, "bond_order": 0.71, "charge": -0.85, "hydrogen_bonds_accepted": 1, "angle_from_the_leaving_atom": 68}, {"atoms": "Ge2–Si3", "group": "SiH₃", "length_ang": 2.391, "bond_order": 0.95, "charge": 0.4, "angle_from_the_leaving_atom": 71}, {"atoms": "Ge2–O5", "group": "OH", "length_ang": 1.847, "bond_order": 0.69, "charge": -0.81, "hydrogen_bonds_accepted": 2, "angle_from_the_leaving_atom": 163}, {"atoms": "Ge2–H15", "group": "H", "length_ang": 1.541, "bond_order": 0.91, "charge": -0.1, "angle_from_the_leaving_atom": 88}]}, {"point": "intermediate 1", "what": "an intermediate with the bond broken and a new group on the centre", "molecules": "C₄H₁₂N⁺ + GeSiH₆O₂ + SiH₃⁻ + 3 H₂O", "free_energy_at_25_C_kJ_per_mol": {"ωB97M-V": 63.8, "PBE0-D3(BJ)": 68.8, "r²SCAN-D4": 70.2, "LC-ωPBE-D3(BJ)": 78.8, "ωB97M-V in C-PCM": 52.7}, "energy_without_thermal_terms_by_ωB97M-V_kJ_per_mol": 6.8, "centre": "Ge2", "centre's_charge": 0.99, "centre's_neighbours": [{"atoms": "Ge2–Si4", "group": "SiH₃, which leaves", "length_ang": 4.289, "bond_order": 0, "charge": -0.29}, {"atoms": "Ge2–O1", "group": "OH", "length_ang": 1.817, "bond_order": 0.74, "charge": -0.86, "hydrogen_bonds_accepted": 1, "angle_from_the_leaving_atom": 110}, {"atoms": "Ge2–Si3", "group": "SiH₃", "length_ang": 2.394, "bond_order": 0.95, "charge": 0.41, "angle_from_the_leaving_atom": 68}, {"atoms": "Ge2–O13", "group": "OH", "length_ang": 1.814, "bond_order": 0.76, "charge": -0.86, "hydrogen_bonds_accepted": 1, "angle_from_the_leaving_atom": 46}, {"atoms": "Ge2–H15", "group": "H", "length_ang": 1.541, "bond_order": 0.91, "charge": -0.11, "angle_from_the_leaving_atom": 138}], "imaginary_modes_counted_as_real_per_cm": ["17i"]}, {"point": "saddle 2", "what": "Between the two ends of its descents, H38 moves from O12 to Si4.", "unstable_mode_per_cm": "1130i", "that_mode_mostly_changes": ["O12–H38", "Si4–H38"], "free_energy_at_25_C_kJ_per_mol": {"ωB97M-V": 80.6, "PBE0-D3(BJ)": 79.4, "r²SCAN-D4": 72.0, "LC-ωPBE-D3(BJ)": 88.5, "ωB97M-V in C-PCM": 77.4}, "energy_without_thermal_terms_by_ωB97M-V_kJ_per_mol": 30.4, "centre": "Ge2", "centre's_charge": 0.98, "centre's_neighbours": [{"atoms": "Ge2–Si4", "group": "SiH₃, which leaves", "length_ang": 4.13, "bond_order": 0, "charge": -0.01}, {"atoms": "Ge2–O1", "group": "OH", "length_ang": 1.84, "bond_order": 0.7, "charge": -0.84, "hydrogen_bonds_accepted": 1, "angle_from_the_leaving_atom": 119}, {"atoms": "Ge2–Si3", "group": "SiH₃", "length_ang": 2.401, "bond_order": 0.94, "charge": 0.39, "angle_from_the_leaving_atom": 68}, {"atoms": "Ge2–O12", "group": "OH", "length_ang": 1.786, "bond_order": 0.82, "charge": -0.89, "hydrogen_bonds_accepted": 2, "angle_from_the_leaving_atom": 43}, {"atoms": "Ge2–H15", "group": "H", "length_ang": 1.54, "bond_order": 0.92, "charge": -0.1, "angle_from_the_leaving_atom": 136}], "other_changing_bonds": [{"atoms": "Si4–H38", "length_ang": 1.839, "bond_order": 0.56}, {"atoms": "O12–H38", "length_ang": 1.249, "bond_order": 0.38}], "other_imaginary_modes_counted_as_real_per_cm": ["38i"]}, {"point": "the products' complex", "molecules": "C₄H₁₂N⁺ + GeSiH₅O₂⁻ + SiH₄ + 3 H₂O", "free_energy_at_25_C_kJ_per_mol": {"ωB97M-V": -7.7, "PBE0-D3(BJ)": 6.1, "r²SCAN-D4": -4.8, "LC-ωPBE-D3(BJ)": -0.6, "ωB97M-V in C-PCM": -0.9}, "energy_without_thermal_terms_by_ωB97M-V_kJ_per_mol": -64.7, "centre": "Ge2", "centre's_charge": 0.98, "centre's_neighbours": [{"atoms": "Ge2–Si4", "group": "SiH₄, which leaves", "length_ang": 4.935, "bond_order": 0, "charge": 0.57}, {"atoms": "Ge2–O1", "group": "OH", "length_ang": 1.857, "bond_order": 0.66, "charge": -0.86, "hydrogen_bonds_accepted": 1}, {"atoms": "Ge2–Si3", "group": "SiH₃", "length_ang": 2.406, "bond_order": 0.93, "charge": 0.36}, {"atoms": "Ge2–O5", "group": "O", "length_ang": 1.751, "bond_order": 0.96, "charge": -1.02, "hydrogen_bonds_accepted": 2}, {"atoms": "Ge2–H15", "group": "H", "length_ang": 1.55, "bond_order": 0.89, "charge": -0.13}]}], "barrier": {"at_25_C_kJ_per_mol": {"ωB97M-V": 80.6, "PBE0-D3(BJ)": 86.5, "r²SCAN-D4": 90.6, "LC-ωPBE-D3(BJ)": 95.7, "ωB97M-V in C-PCM": 78.6}, "range_over_the_methods_kJ_per_mol": 17.1, "that_range_as_percent_of_ωB97M-V's_barrier": 21, "by_ωB97M-V_it_runs": "from the separate reactants to saddle 2", "its_parts_by_ωB97M-V_kJ_per_mol": {"energy_in_a_vacuum": -26.4, "the_continuum": 56.8, "zero_point_energy": -4.0, "thermal_enthalpy": 0.8, "minus_T_times_entropy": 53.4}, "the_same_rise_by_the_structures'_B3LYP-D4_kJ_per_mol": 86.6}, "rates": [{"celsius": 25, "barrier_by_ωB97M-V_kJ_per_mol": 80.6, "log10_of_the_rate_per_second_with_1_mol_per_L_of_etchant_with_its_parts_together": {"ωB97M-V": -1.3, "PBE0-D3(BJ)": -2.4, "r²SCAN-D4": -3.1, "LC-ωPBE-D3(BJ)": -4.0, "ωB97M-V in C-PCM": -1.0}}, {"celsius": 80, "barrier_by_ωB97M-V_kJ_per_mol": 90.9, "log10_of_the_rate_per_second_with_1_mol_per_L_of_etchant_with_its_parts_together": {"ωB97M-V": -0.6, "PBE0-D3(BJ)": -1.4, "r²SCAN-D4": -1.8, "LC-ωPBE-D3(BJ)": -2.8, "ωB97M-V in C-PCM": -0.1}}], "another_path": {"mechanism": "associative: the centre takes a new group, and the bond breaks afterwards", "points": ["the reactants' complex", {"point": "saddle 3", "what": "Between the two ends of its descents, Ge2–O5 forms and H36 moves from O5 to O11.", "unstable_mode_per_cm": "767i", "that_mode_mostly_changes": ["O11–H36", "O5–H36"], "free_energy_at_25_C_kJ_per_mol": {"ωB97M-V": 26.2, "PBE0-D3(BJ)": 29.1, "r²SCAN-D4": 24.7, "LC-ωPBE-D3(BJ)": 28.8, "ωB97M-V in C-PCM": 25.1}, "energy_without_thermal_terms_by_ωB97M-V_kJ_per_mol": -29.0, "centre": "Ge2", "centre's_charge": 0.49, "centre's_neighbours": [{"atoms": "Ge2–Si4", "group": "SiH₃, which leaves", "length_ang": 2.391, "bond_order": 0.97, "charge": 0.42}, {"atoms": "Ge2–O1", "group": "OH", "length_ang": 1.883, "bond_order": 0.65, "charge": -0.93, "hydrogen_bonds_accepted": 0, "angle_from_the_leaving_atom": 106}, {"atoms": "Ge2–Si3", "group": "SiH₃", "length_ang": 2.391, "bond_order": 0.97, "charge": 0.41, "angle_from_the_leaving_atom": 115}, {"atoms": "Ge2–O5", "group": "OH₂", "length_ang": 2.645, "bond_order": 0.12, "charge": -0.83, "hydrogen_bonds_accepted": 1, "angle_from_the_leaving_atom": 76}, {"atoms": "Ge2–H15", "group": "H", "length_ang": 1.535, "bond_order": 0.94, "charge": -0.09, "angle_from_the_leaving_atom": 115}], "other_changing_bonds": [{"atoms": "O5–H36", "length_ang": 1.177, "bond_order": 0.47}, {"atoms": "O11–H36", "length_ang": 1.256, "bond_order": 0.4}]}, {"point": "intermediate 2", "what": "an adduct", "molecules": "GeSi₂H₉O₂⁻ + C₄H₁₂N⁺ + 3 H₂O", "free_energy_at_25_C_kJ_per_mol": {"ωB97M-V": 20.1, "PBE0-D3(BJ)": 25.3, "r²SCAN-D4": 22.9, "LC-ωPBE-D3(BJ)": 25.1, "ωB97M-V in C-PCM": 14.3}, "energy_without_thermal_terms_by_ωB97M-V_kJ_per_mol": -44.1, "centre": "Ge2", "centre's_charge": 0.49, "centre's_neighbours": [{"atoms": "Ge2–Si4", "group": "SiH₃, which leaves", "length_ang": 2.388, "bond_order": 0.97, "charge": 0.42}, {"atoms": "Ge2–O1", "group": "OH", "length_ang": 1.931, "bond_order": 0.57, "charge": -0.96, "hydrogen_bonds_accepted": 0, "angle_from_the_leaving_atom": 102}, {"atoms": "Ge2–Si3", "group": "SiH₃", "length_ang": 2.381, "bond_order": 0.98, "charge": 0.42, "angle_from_the_leaving_atom": 119}, {"atoms": "Ge2–O5", "group": "OH", "length_ang": 2.366, "bond_order": 0.23, "charge": -0.89, "hydrogen_bonds_accepted": 2, "angle_from_the_leaving_atom": 82}, {"atoms": "Ge2–H15", "group": "H", "length_ang": 1.54, "bond_order": 0.92, "charge": -0.11, "angle_from_the_leaving_atom": 116}]}, {"point": "saddle 4", "what": "Between the two ends of its descents, Ge2–Si4 breaks.", "unstable_mode_per_cm": "18i", "that_mode_mostly_changes": ["Ge2–Si4"], "free_energy_at_25_C_kJ_per_mol": {"ωB97M-V": 77.0, "PBE0-D3(BJ)": 82.9, "r²SCAN-D4": 83.2, "LC-ωPBE-D3(BJ)": 94.2, "ωB97M-V in C-PCM": 65.4}, "energy_without_thermal_terms_by_ωB97M-V_kJ_per_mol": 9.1, "centre": "Ge2", "centre's_charge": 0.98, "centre's_neighbours": [{"atoms": "Ge2–Si4", "group": "SiH₃, which leaves", "length_ang": 3.718, "bond_order": 0.07, "charge": -0.3}, {"atoms": "Ge2–O1", "group": "OH", "length_ang": 1.824, "bond_order": 0.74, "charge": -0.86, "hydrogen_bonds_accepted": 1, "angle_from_the_leaving_atom": 162}, {"atoms": "Ge2–Si3", "group": "SiH₃", "length_ang": 2.389, "bond_order": 0.95, "charge": 0.4, "angle_from_the_leaving_atom": 71}, {"atoms": "Ge2–O5", "group": "OH", "length_ang": 1.828, "bond_order": 0.7, "charge": -0.87, "hydrogen_bonds_accepted": 1, "angle_from_the_leaving_atom": 65}, {"atoms": "Ge2–H15", "group": "H", "length_ang": 1.544, "bond_order": 0.9, "charge": -0.11, "angle_from_the_leaving_atom": 89}]}, "intermediate 1", "saddle 2", "the products' complex"], "barrier_at_25_C_kJ_per_mol": {"ωB97M-V": 80.6, "PBE0-D3(BJ)": 82.9, "r²SCAN-D4": 84.4, "LC-ωPBE-D3(BJ)": 94.2, "ωB97M-V in C-PCM": 78.6}}, "net_reaction": {"about": "That bond's reaction with the neutral reagent, between separate molecules in the continuum with no explicit water, each at 1 mol/L but for water, which is pure. Against eight measured equilibria, ωB97M-V's net reactions are 28 kJ/mol (109%) too favourable for the four in which HF replaces a borate's OH, and 6 (47%) off on average for the rest.", "smiles": "O + [OH][GeH]([SiH3])[SiH3] >> [OH][GeH]([OH])[SiH3] + [SiH4]", "free_energy_at_25_C_kJ_per_mol": {"ωB97M-V": -33.1, "PBE0-D3(BJ)": -16.0, "r²SCAN-D4": -27.5, "LC-ωPBE-D3(BJ)": -24.0, "CCSD(T)": -26.7, "ωB97M-V in C-PCM": -34.2}, "energy_without_thermal_terms_by_ωB97M-V_kJ_per_mol": -15.3}, "starts_in_the_search": 8876, "doubts": ["Some of these results are doubtful; see the notes after them."], "series": ["Ge(SiH₃)–SiH₃, with H or OH on the centre, in which what changes is the number of OH groups on the centre", "GeH(SiH₃)(OH)–SiH₃ with each etchant"], "structures_ang": {"the separate cluster": ["O -0.062 -1.923 1.148", "Ge 0.509 -0.267 0.570", "Si -1.205 1.333 1.089", "Si 1.058 -0.444 -1.761", "H -0.868 -2.200 0.685", "H 1.766 -0.060 1.440", "H -2.443 0.994 0.341", "H -0.759 2.695 0.695", "H -1.500 1.316 2.546", "H -0.163 -0.792 -2.533", "H 1.589 0.853 -2.253", "H 2.079 -1.503 -1.968"], "the reactants' complex": ["O 0.616 1.343 1.585", "Ge 0.932 -0.013 2.699", "Si 2.905 -1.192 1.986", "Si -0.996 -1.445 2.863", "O -0.186 3.472 -1.171", "C -0.726 0.154 -2.755", "N -0.828 -1.164 -2.048", "C 0.323 -1.309 -1.100", "C -0.792 -2.276 -3.052", "C -2.115 -1.222 -1.281", "O -1.710 1.928 0.637", "O 2.043 1.856 -0.504", "O 0.918 3.734 2.620", "H -0.820 3.011 -0.578", "H 1.206 0.567 4.121", "H 4.078 -0.276 1.942", "H 2.723 -1.767 0.628", "H 3.224 -2.308 2.919", "H -1.145 -2.312 1.665", "H -0.879 -2.330 4.055", "H -2.238 -0.638 3.006", "H 0.646 2.966 -1.034", "H -0.752 0.954 -2.007", "H 0.221 0.180 -3.306", "H -1.574 0.245 -3.444", "H 0.237 -2.274 -0.588", "H 0.282 -0.489 -0.376", "H 1.256 -1.262 -1.673", "H 0.154 -2.217 -3.602", "H -0.864 -3.230 -2.517", "H -1.641 -2.155 -3.736", "H -2.174 -2.192 -0.774", "H -2.945 -1.106 -1.987", "H -2.118 -0.408 -0.547", "H -0.823 1.652 1.061", "H -2.165 2.444 1.318", "H 1.513 1.585 0.325", "H 2.031 1.076 -1.077", "H 0.820 2.796 2.254", "H 1.361 3.623 3.473"], "saddle 1": ["O 0.519 0.363 -1.778", "Ge 1.393 -1.236 -1.796", "Si 2.635 -1.666 0.201", "Si 3.630 1.542 -1.207", "O -0.092 -2.334 -1.830", "C 0.187 1.590 1.694", "N -1.198 1.019 1.754", "C -1.143 -0.462 1.528", "C -2.045 1.654 0.691", "C -1.794 1.296 3.101", "O -1.750 1.187 -2.994", "O -2.687 -1.238 -1.869", "O -0.797 -3.751 0.443", "H 1.248 1.008 -1.591", "H 2.083 -1.444 -3.158", "H 2.228 -0.731 1.272", "H 2.361 -3.061 0.649", "H 4.082 -1.536 -0.090", "H 4.888 0.999 -1.878", "H 4.207 1.680 0.199", "H 3.807 3.000 -1.629", "H -0.075 -2.931 -2.594", "H 0.789 1.124 2.483", "H 0.123 2.673 1.851", "H 0.614 1.370 0.710", "H -0.739 -0.646 0.528", "H -2.159 -0.864 1.604", "H -0.495 -0.908 2.291", "H -2.084 2.734 0.878", "H -1.589 1.450 -0.283", "H -3.050 1.220 0.742", "H -1.820 2.381 3.254", "H -2.809 0.882 3.124", "H -1.168 0.817 3.863", "H -1.641 1.141 -3.955", "H -0.870 0.923 -2.621", "H -1.795 -1.643 -1.814", "H -2.508 -0.372 -2.295", "H 0.036 -3.977 0.883", "H -0.522 -3.252 -0.361"], "intermediate 1": ["O 1.808 -1.220 -0.766", "Ge 0.609 -2.547 -1.090", "Si 0.145 -3.523 1.045", "Si -3.248 -1.391 0.386", "O 3.318 -1.064 1.487", "C -0.079 0.617 1.668", "N -0.129 1.924 0.936", "C -0.429 1.674 -0.513", "C 1.196 2.611 1.059", "C -1.201 2.787 1.528", "O -0.396 0.220 -3.593", "O 2.272 0.275 -3.020", "O -0.854 -1.782 -1.842", "H 2.037 -0.689 -1.571", "H 1.186 -3.426 -2.216", "H 1.323 -4.337 1.444", "H -0.076 -2.458 2.049", "H -1.045 -4.401 0.944", "H -4.615 -2.055 0.222", "H -3.761 0.026 0.642", "H -3.035 -1.770 1.849", "H 2.740 -0.677 2.160", "H -1.053 0.124 1.571", "H 0.701 -0.003 1.216", "H 0.146 0.817 2.722", "H -1.390 1.153 -0.584", "H -0.474 2.640 -1.030", "H 0.369 1.052 -0.928", "H 1.966 1.960 0.628", "H 1.399 2.789 2.122", "H 1.148 3.561 0.514", "H -0.968 2.955 2.586", "H -1.223 3.739 0.984", "H -2.161 2.267 1.426", "H 2.761 -1.099 0.671", "H -0.617 -0.111 -4.476", "H 2.525 1.183 -2.797", "H 1.323 0.332 -3.302", "H -0.621 -0.522 -2.970", "H -1.594 -1.632 -1.161"], "saddle 2": ["O 0.016 2.651 0.608", "Ge 0.224 1.604 2.107", "Si 2.554 1.107 2.403", "Si 1.003 -2.428 1.670", "O -3.155 0.187 0.749", "C -0.874 0.338 -1.973", "N 0.323 -0.427 -2.451", "C 0.543 -0.159 -3.909", "C 0.093 -1.893 -2.242", "C 1.531 0.004 -1.675", "O -2.687 2.825 -0.104", "O -0.735 0.113 1.895", "O -2.142 -0.586 4.113", "H 0.500 2.300 -0.156", "H -0.455 2.485 3.173", "H 2.720 0.078 3.459", "H 3.133 0.617 1.129", "H 3.266 2.346 2.813", "H 0.369 -3.633 1.010", "H 1.420 -3.009 3.003", "H 2.329 -2.362 0.948", "H -3.788 0.107 1.478", "H -1.750 0.006 -2.542", "H -1.009 0.136 -0.906", "H -0.693 1.406 -2.137", "H 1.420 -0.728 -4.240", "H 0.712 0.916 -4.043", "H -0.350 -0.478 -4.460", "H -0.082 -2.067 -1.174", "H -0.785 -2.195 -2.825", "H 0.983 -2.438 -2.578", "H 1.684 1.078 -1.839", "H 1.350 -0.197 -0.613", "H 2.397 -0.566 -2.029", "H -2.257 0.141 1.183", "H -1.728 2.834 0.116", "H -2.966 1.922 0.167", "H -0.022 -0.904 1.758", "H -1.601 -0.320 3.323", "H -1.489 -0.809 4.792"], "the products' complex": ["O -1.030 -1.106 -1.926", "Ge -1.684 0.613 -2.181", "Si -3.540 0.907 -0.678", "Si -2.790 -2.941 1.059", "O -0.410 1.775 -1.875", "C 2.182 1.366 1.018", "N 1.658 0.009 1.381", "C 2.345 -0.478 2.620", "C 0.182 0.093 1.629", "C 1.921 -0.944 0.254", "O -0.766 3.382 0.149", "O 1.318 -1.305 -3.425", "O 1.967 1.342 -2.800", "H -3.669 -2.502 -0.050", "H -2.051 0.520 -3.685", "H -4.672 0.020 -1.053", "H -3.115 0.574 0.707", "H -4.012 2.315 -0.710", "H -1.371 -2.765 0.664", "H -3.067 -2.124 2.266", "H -3.045 -4.372 1.358", "H 1.033 1.518 -2.423", "H 1.663 1.709 0.117", "H 1.988 2.049 1.853", "H 3.260 1.284 0.832", "H 3.422 -0.530 2.423", "H 1.953 -1.471 2.868", "H 2.139 0.229 3.433", "H -0.182 -0.904 1.903", "H -0.305 0.438 0.712", "H 0.005 0.804 2.445", "H 1.421 -0.567 -0.644", "H 3.004 -1.001 0.093", "H 1.521 -1.927 0.529", "H -0.529 2.880 0.941", "H -0.623 2.736 -0.620", "H 0.482 -1.330 -2.906", "H -0.803 -1.263 -0.996", "H 2.555 1.358 -2.030", "H 1.648 -0.393 -3.254"], "saddle 3": ["O -2.760 0.696 1.428", "Ge -1.430 1.655 0.502", "Si -1.923 1.390 -1.823", "Si -1.574 3.903 1.305", "O 0.641 2.852 -0.627", "C -1.486 -2.566 -0.047", "N -0.001 -2.743 0.063", "C 0.445 -2.364 1.444", "C 0.354 -4.174 -0.203", "C 0.682 -1.862 -0.939", "O 2.125 1.251 -1.695", "O 3.188 0.337 0.533", "O 2.267 2.814 1.569", "H -3.644 1.035 1.223", "H -0.223 0.859 1.015", "H -2.010 2.722 -2.477", "H -0.892 0.584 -2.523", "H -3.235 0.708 -2.002", "H -1.610 4.857 0.167", "H -0.426 4.251 2.181", "H -2.823 4.094 2.096", "H 0.470 3.601 -1.215", "H -1.969 -3.218 0.690", "H -1.794 -2.842 -1.063", "H -1.729 -1.518 0.155", "H 0.173 -1.317 1.619", "H -0.058 -3.018 2.165", "H 1.533 -2.490 1.504", "H 0.023 -4.431 -1.217", "H -0.156 -4.803 0.536", "H 1.441 -4.285 -0.116", "H 0.428 -0.821 -0.717", "H 0.332 -2.136 -1.941", "H 1.764 -2.014 -0.855", "H 2.804 1.739 -2.182", "H 1.355 2.107 -1.192", "H 2.792 0.639 -0.349", "H 2.626 -0.396 0.824", "H 2.655 1.939 1.353", "H 1.647 2.963 0.812"], "intermediate 2": ["O -2.327 0.442 1.850", "Ge -1.250 1.564 0.704", "Si -2.350 1.050 -1.344", "Si -1.590 3.721 1.671", "O 0.121 2.813 -0.764", "C -1.221 -2.694 -0.026", "N 0.270 -2.805 0.069", "C 0.699 -2.544 1.481", "C 0.696 -4.183 -0.338", "C 0.907 -1.795 -0.839", "O 1.429 1.313 -2.433", "O 3.319 1.024 -0.384", "O 2.233 3.406 0.626", "H -1.977 0.449 2.753", "H 0.116 0.908 0.979", "H -2.774 2.307 -2.016", "H -1.447 0.312 -2.265", "H -3.565 0.212 -1.140", "H -2.597 3.696 2.769", "H -2.073 4.678 0.638", "H -0.323 4.259 2.236", "H -0.336 3.555 -1.186", "H -1.669 -3.462 0.617", "H -1.518 -2.847 -1.070", "H -1.517 -1.696 0.317", "H 0.385 -1.530 1.757", "H 0.220 -3.284 2.133", "H 1.790 -2.634 1.537", "H 0.368 -4.357 -1.370", "H 0.227 -4.907 0.339", "H 1.788 -4.245 -0.269", "H 0.588 -0.796 -0.525", "H 0.582 -1.996 -1.866", "H 1.996 -1.890 -0.755", "H 0.863 0.558 -2.649", "H 0.865 1.903 -1.822", "H 3.029 1.840 0.083", "H 2.706 0.992 -1.153", "H 1.961 3.427 1.555", "H 1.376 3.235 0.102"], "saddle 4": ["O -2.457 -0.011 -2.657", "Ge -2.763 -0.162 -0.866", "Si -2.535 2.038 0.038", "Si -2.234 -0.420 2.805", "O -1.427 -1.303 -0.362", "C 3.671 0.610 1.319", "N 2.217 0.280 1.171", "C 2.037 -1.208 1.173", "C 1.706 0.842 -0.121", "C 1.448 0.876 2.311", "O 0.075 0.861 -3.250", "O 0.499 -1.767 -2.258", "O -1.746 -2.475 -3.715", "H -2.347 -0.894 -3.089", "H -4.107 -0.900 -0.685", "H -1.148 2.252 0.507", "H -3.500 2.235 1.145", "H -2.835 3.024 -1.038", "H -3.680 -0.549 3.282", "H -1.928 0.912 3.483", "H -1.608 -1.313 3.875", "H -1.398 -1.205 0.625", "H 4.216 0.167 0.477", "H 3.783 1.701 1.316", "H 4.028 0.192 2.268", "H 2.595 -1.627 0.328", "H 2.422 -1.603 2.121", "H 0.969 -1.428 1.072", "H 0.647 0.580 -0.219", "H 2.282 0.404 -0.944", "H 1.831 1.931 -0.102", "H 1.836 0.459 3.248", "H 0.390 0.617 2.186", "H 1.582 1.964 2.291", "H -0.868 0.653 -3.029", "H 0.323 1.571 -2.638", "H 0.559 -0.861 -2.629", "H -0.098 -1.642 -1.482", "H -1.572 -2.468 -4.668", "H -0.865 -2.331 -3.289"]}, "notes_on_the_results": {"doubts": ["For saddle 4: the surface is so flat that the vibrations don't confirm it as a saddle."]}, "run_times": ["search by a learned potential (OrbMol-v2) plus a model of solvation (40 atoms): 1,049 s on 32 vCPUs (Intel Xeon).", "convergence of saddles, with the descents to their ends, by B3LYP-D4 in C-PCM water, in PySCF, 4 runs (40 atoms): 1,775 to 2,989 s each on 16 vCPUs (AMD EPYC).", "relaxation of the lowest candidates by B3LYP-D4 in C-PCM water, in PySCF, 4 runs (40 atoms): 971 to 1,265 s each on 16 vCPUs (AMD EPYC).", "vibrations by B3LYP-D4 in C-PCM water, in PySCF, 8 runs (40 atoms): 1,387 to 2,048 s each on 32 vCPUs (AMD EPYC, Intel Xeon).", "search by a learned potential (OrbMol-v2) plus a model of solvation, 2 runs (12 to 28 atoms): 15 to 2,044 s each on 16 vCPUs (AMD EPYC).", "relaxation of the lowest candidates by B3LYP-D4 in C-PCM water, in PySCF, 4 runs (3 to 12 atoms): 15 to 96 s each on 4 vCPUs (AMD EPYC).", "vibrations by B3LYP-D4 in C-PCM water, in PySCF, 4 runs (3 to 12 atoms): 7 to 249 s each on 4 vCPUs (AMD EPYC, Intel Xeon).", "relaxation of the lowest candidates by B3LYP-D4 in C-PCM water, in PySCF (28 atoms): 419 s on 8 vCPUs (AMD EPYC).", "vibrations by B3LYP-D4 in C-PCM water, in PySCF (28 atoms): 659 s on 16 vCPUs (AMD EPYC).", "search by a learned potential (OrbMol-v2) plus a model of solvation, 3 runs (3 to 10 atoms): 10 to 291 s each on 4 vCPUs (AMD EPYC).", "def2-TZVPD single points in PySCF, in four functionals in SMD water, and in ωB97M-V also in C-PCM and a vacuum, 8 runs (40 atoms): 1,368 to 1,798 s each on 8 vCPUs (AMD EPYC, Intel Xeon).", "def2-TZVPD single points in PySCF, in four functionals in SMD water, and in ωB97M-V also in C-PCM and a vacuum, 5 runs (3 to 28 atoms): 18 to 758 s each on 4 vCPUs (AMD EPYC)."]}